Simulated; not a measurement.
{"material": "amorphous SiO₂/largely crystalline HfO₂ with an oxide layer of 75% Ba and 25% Pb", "family": "dipole layers between amorphous silica and largely crystalline hafnia", "design": {"dopant": "Pb", "codopant": "Ba", "share": 75}, "added_cations_1e14_per_cm2": {"Ba": 5.44, "Pb": 1.81}, "method": "Learned potentials made this structure. NEP89 quenched the two films, and PET-MAD relaxed them, and then, with every mass set to 25 u, melted the middle of the stack at 5000 K, held it at 3200 K for 4.5 ps, cooled it to 1400 K in 9 ps and then to 100 K, and relaxed it. r²SCAN at 500 eV (PAW, Γ point, dipole correction) then relaxed it for up to 12 steps, towards 0.12 eV/Å. Atoms tagged 0 stayed where the potentials put them, and those tagged 2 moved as one body. The undoped stacks' and crystalline oxides' values were calculated beforehand in the DFT code, with the same PAW files. A threshold shift is the vacuum step of a blank, which is the same stack with a layer of HfO₂, less this stack's.", "check_against_measurements": "This method missed its check: for six elements, differences between mean shifts were 0.32 V off, where 0.25 was allowed and predicting no change gives 0.44. That supports a large change's direction, and not its size. The other quantities are unchecked. No measured shift was compared for Ba. No measured shift was compared for Pb.", "limits": "There is no silicon channel, gate metal or fixed charge, and the layer was put at the interface by hand. The potentials have no explicit long-range electrostatics. PET-MAD's energies favour large dipoles more than r²SCAN's do, so it probably exaggerates differences between layers. The slab's free faces can set its gap. The melt's height is fixed by an assumed volume for each oxide, which the added thickness mostly repeats.", "note": "This is one small glass. Its step scatters from glass to glass by 0.6 to 1.2 V, depending on the layer, so only the mean of many is a prediction. A state's shares are as the DFT code divides it among the atoms, and another division would give other shares.", "zero_of_the_shifts": "The blank only adds HfO₂ to HfO₂, which should shift nothing, yet its vacuum step lies 0.26 ± 0.05 V from that of the stack with no layer, for an unknown cause. So the zero of these shifts is unsure by about that much, and those from the blank were mostly more negative than the measured ones.", "threshold_shift_of_all_cells_V": {"mean": -1.368, "standard_error": 0.085, "cells": 128, "mean_from_the_stack_with_no_layer": -1.103}, "r2SCAN": {"vacuum_step_hafnia_less_silica_eV": 0.115, "slab_gap_eV": 3.866, "highest_filled_state_shares": {"Si": 0.02, "O": 0.91, "Hf": 0.02, "Pb": 0.04, "Ba": 0.01}, "lowest_empty_state_shares": {"Si": 0.26, "O": 0.68, "Hf": 0.0, "Pb": 0.02, "Ba": 0.04}, "threshold_shift_V": -1.981, "largest_force_left_eV_per_angstrom": 0.11, "dopants": {"Ba": {"effective_coordination_number": 5.08, "oxygen_bond_angstrom": 2.684, "share_of_its_oxygens_on_Si": 0.56, "share_of_its_oxygens_on_Hf": 0.44}, "Pb": {"effective_coordination_number": 3.4, "oxygen_bond_angstrom": 2.346, "share_of_its_oxygens_on_Si": 0.57, "share_of_its_oxygens_on_Hf": 0.43}}, "Si_O_Si_bridges": 43, "oxygens_on_one_Si": 10, "O_O_bonds": 0}, "structure_from_the_learned_potentials": {"cell_angstrom": [10.5, 10.5, 30.0], "elements": "Si O O O O Si O Si O O O O O O O O Si O O O O Si Si O Si Si Si Si O O O O O O O O O Si O O O Si Si O O O Si O Si Si Si Si O O Si O O O O O O O Si Si O O Si Si O Si O O O O O O O Hf O O O O O O Hf Hf Hf Hf Hf Hf Hf O O Hf Hf Hf Hf Hf Hf Hf Hf Hf Hf O O O O O Hf O O O Hf O O Hf O O O O O O O O O O O O O Hf O O Hf O O O O O Hf O O O O O Pb Ba Ba O Pb O O Ba O Ba O Ba O Ba O O", "tags": "0000011001100101111111111000100010000001101111100111010010010100111111102211121211121211122221211111122122122111212211122212221222112222111221121111111111111111", "positions_angstrom": [[9.438, 1.567, 7.502], [3.667, 6.087, 7.662], [10.252, 8.343, 5.882], [7.912, 2.169, 7.655], [0.241, 3.894, 8.783], [0.823, 8.159, 12.139], [6.092, 0.246, 14.795], [0.986, 3.529, 7.41], [6.335, 0.138, 7.417], [6.136, 6.178, 12.172], [4.002, 9.61, 13.653], [3.45, 8.221, 9.185], [4.907, 9.695, 5.525], [1.351, 2.097, 11.011], [9.073, 8.654, 8.381], [5.8, 5.433, 14.659], [1.047, 5.204, 11.632], [8.108, 1.51, 10.961], [10.015, 4.774, 11.176], [3.93, 7.027, 13.381], [2.406, 8.532, 11.793], [6.133, 7.271, 10.969], [7.652, 0.636, 14.83], [0.84, 6.546, 12.527], [9.584, 4.687, 9.615], [6.342, 1.71, 7.772], [2.511, 9.424, 8.595], [1.383, 8.343, 6.085], [0.429, 8.857, 13.506], [2.467, 2.821, 7.532], [5.47, 8.047, 7.465], [5.261, 2.635, 6.956], [6.465, 3.441, 11.61], [9.355, 0.16, 6.722], [1.267, 4.969, 6.736], [10.402, 2.577, 6.646], [9.43, 6.233, 9.122], [3.481, 10.419, 5.937], [10.253, 1.352, 8.896], [1.792, 10.356, 9.68], [5.404, 6.536, 9.658], [2.72, 5.62, 6.415], [4.727, 9.882, 15.152], [8.192, 3.858, 9.632], [6.103, 2.129, 9.347], [5.132, 8.455, 11.491], [1.026, 2.483, 12.609], [7.583, 8.795, 6.136], [6.082, 9.27, 6.601], [7.234, 2.767, 10.419], [3.852, 8.437, 12.554], [9.128, 7.712, 9.735], [2.229, 6.995, 5.651], [10.198, 0.16, 11.298], [9.071, 9.065, 6.793], [2.196, 9.582, 5.366], [9.909, 2.221, 12.829], [1.453, 8.596, 7.691], [3.56, 4.339, 5.749], [7.646, 7.71, 10.509], [3.37, 10.364, 7.577], [10.314, 8.116, 10.789], [4.518, 7.212, 8.474], [3.714, 2.834, 6.435], [7.824, 2.223, 15.115], [1.267, 4.077, 12.828], [9.067, 0.98, 12.141], [4.961, 5.741, 13.332], [1.928, 1.715, 13.664], [0.637, 0.868, 10.169], [3.685, 0.41, 15.875], [3.457, 1.497, 5.506], [0.347, 9.835, 22.607], [3.851, 2.061, 22.815], [9.028, 8.477, 21.042], [1.397, 2.314, 18.308], [5.81, 8.388, 21.045], [7.35, 0.588, 24.196], [7.789, 4.474, 18.228], [7.346, 9.834, 22.609], [9.824, 7.511, 16.679], [4.086, 7.131, 19.677], [1.601, 0.542, 20.415], [5.598, 6.995, 24.627], [7.438, 7.485, 20.189], [3.849, 0.587, 24.194], [7.412, 4.077, 20.245], [7.289, 0.431, 20.474], [0.215, 9.562, 20.381], [2.098, 8.426, 23.092], [9.098, 3.179, 23.111], [9.096, 4.553, 24.581], [2.099, 1.738, 24.631], [9.329, 5.913, 17.904], [5.598, 8.425, 23.091], [0.501, 2.112, 20.126], [2.101, 4.201, 17.943], [2.179, 7.409, 18.986], [8.785, 9.021, 17.49], [4.248, 5.135, 20.498], [4.018, 9.185, 20.471], [7.347, 5.845, 24.206], [3.847, 5.846, 24.205], [10.379, 9.707, 18.366], [9.097, 6.994, 24.627], [5.596, 9.8, 24.558], [5.541, 3.544, 21.03], [2.096, 4.553, 24.58], [5.599, 3.177, 23.112], [3.92, 4.167, 18.767], [8.49, 10.284, 15.954], [1.747, 3.363, 20.996], [0.348, 5.844, 24.204], [5.216, 0.286, 20.237], [3.846, 4.585, 22.626], [0.349, 0.588, 24.195], [0.156, 4.511, 18.794], [9.433, 0.684, 20.544], [2.182, 5.718, 20.265], [0.347, 4.586, 22.625], [5.598, 4.553, 24.58], [7.348, 4.587, 22.625], [2.026, 8.492, 20.979], [0.348, 2.064, 22.816], [9.101, 9.798, 24.56], [2.097, 6.994, 24.625], [2.252, 6.235, 17.398], [3.848, 7.309, 22.81], [0.347, 7.308, 22.808], [9.098, 8.424, 23.092], [9.353, 3.441, 20.952], [8.73, 5.844, 20.328], [2.1, 3.177, 23.111], [9.099, 1.737, 24.633], [7.348, 7.308, 22.809], [7.35, 2.063, 22.817], [6.175, 5.803, 20.121], [0.189, 7.103, 19.372], [0.229, 5.288, 20.66], [5.601, 1.738, 24.634], [2.099, 9.8, 24.56], [3.07, 9.259, 18.694], [7.745, 7.259, 18.17], [3.843, 9.834, 22.607], [8.893, 2.794, 17.16], [1.136, 10.382, 15.35], [1.13, 6.102, 15.07], [9.592, 4.79, 16.218], [3.838, 2.752, 14.602], [8.298, 0.253, 13.339], [4.074, 4.485, 12.885], [5.342, 6.393, 17.062], [7.541, 9.523, 19.107], [4.07, 3.852, 10.436], [2.505, 3.82, 16.076], [7.958, 4.34, 13.607], [2.107, 5.288, 10.5], [3.894, 1.317, 18.35], [7.292, 2.126, 19.544], [5.072, 8.563, 15.951]]}, "structure_after_r2SCAN": {"cell_angstrom": [10.5, 10.5, 30.0], "elements": "Si O O O O Si O Si O O O O O O O O Si O O O O Si Si O Si Si Si Si O O O O O O O O O Si O O O Si Si O O O Si O Si Si Si Si O O Si O O O O O O O Si Si O O Si Si O Si O O O O O O O Hf O O O O O O Hf Hf Hf Hf Hf Hf Hf O O Hf Hf Hf Hf Hf Hf Hf Hf Hf Hf O O O O O Hf O O O Hf O O Hf O O O O O O O O O O O O O Hf O O Hf O O O O O Hf O O O O O Pb Ba Ba O Pb O O Ba O Ba O Ba O Ba O O", "tags": "0000011001100101111111111000100010000001101111100111010010010100111111102211121211121211122221211111122122122111212211122212221222112222111221121111111111111111", "positions_angstrom": [[9.438, 1.567, 7.502], [3.667, 6.087, 7.662], [10.252, 8.343, 5.882], [7.912, 2.169, 7.655], [0.241, 3.894, 8.783], [0.846, 8.136, 12.094], [6.115, 0.17, 14.599], [0.986, 3.529, 7.41], [6.335, 0.138, 7.417], [6.174, 6.145, 12.115], [3.963, 9.551, 13.597], [3.45, 8.221, 9.185], [4.907, 9.695, 5.525], [1.374, 2.101, 10.972], [9.073, 8.654, 8.381], [5.831, 5.337, 14.554], [1.06, 5.164, 11.556], [8.184, 1.564, 10.87], [10.015, 4.726, 11.146], [3.956, 6.96, 13.306], [2.426, 8.475, 11.715], [6.151, 7.253, 10.937], [7.666, 0.554, 14.672], [0.842, 6.517, 12.416], [9.566, 4.684, 9.594], [6.342, 1.71, 7.772], [2.511, 9.424, 8.595], [1.383, 8.343, 6.085], [0.488, 8.827, 13.466], [2.467, 2.821, 7.532], [5.47, 8.047, 7.465], [5.261, 2.635, 6.956], [6.466, 3.422, 11.596], [9.355, 0.16, 6.722], [1.267, 4.969, 6.736], [10.402, 2.577, 6.646], [9.43, 6.233, 9.122], [3.481, 10.419, 5.937], [10.253, 1.352, 8.896], [1.826, 10.381, 9.666], [5.419, 6.522, 9.628], [2.72, 5.62, 6.415], [4.78, 9.82, 15.045], [8.15, 3.902, 9.577], [6.104, 2.114, 9.339], [5.148, 8.431, 11.456], [1.063, 2.457, 12.582], [7.583, 8.795, 6.136], [6.082, 9.27, 6.601], [7.239, 2.788, 10.393], [3.854, 8.379, 12.5], [9.132, 7.712, 9.728], [2.229, 6.995, 5.651], [10.225, 0.145, 11.252], [9.071, 9.065, 6.793], [2.196, 9.582, 5.366], [9.948, 2.188, 12.802], [1.453, 8.596, 7.691], [3.56, 4.339, 5.749], [7.649, 7.723, 10.477], [3.37, 10.364, 7.577], [10.321, 8.133, 10.754], [4.518, 7.212, 8.474], [3.714, 2.834, 6.435], [7.84, 2.13, 14.999], [1.3, 4.054, 12.76], [9.096, 0.985, 12.064], [4.991, 5.672, 13.238], [1.976, 1.663, 13.597], [0.657, 0.875, 10.15], [3.802, 0.387, 15.792], [3.457, 1.497, 5.506], [0.446, 9.71, 22.3], [3.95, 1.936, 22.508], [9.131, 8.352, 20.735], [1.565, 2.173, 18.016], [5.916, 8.245, 20.745], [7.449, 0.464, 23.889], [7.866, 4.315, 17.937], [7.444, 9.709, 22.302], [9.887, 7.358, 16.393], [4.18, 7.008, 19.406], [1.701, 0.415, 20.132], [5.696, 6.87, 24.32], [7.532, 7.342, 19.92], [3.948, 0.462, 23.888], [7.499, 3.929, 19.95], [7.42, 0.284, 20.21], [0.316, 9.442, 20.085], [2.197, 8.301, 22.785], [9.198, 3.054, 22.804], [9.195, 4.428, 24.274], [2.198, 1.614, 24.324], [9.403, 5.775, 17.625], [5.697, 8.3, 22.784], [0.612, 1.977, 19.817], [2.212, 4.08, 17.683], [2.274, 7.298, 18.716], [8.865, 8.876, 17.223], [4.339, 5.017, 20.222], [4.119, 9.05, 20.169], [7.446, 5.72, 23.899], [3.946, 5.721, 23.899], [10.488, 9.574, 18.05], [9.196, 6.869, 24.32], [5.696, 9.675, 24.252], [5.623, 3.4, 20.721], [2.195, 4.428, 24.273], [5.698, 3.052, 22.805], [4.043, 4.063, 18.481], [8.513, 10.17, 15.748], [1.846, 3.24, 20.682], [0.446, 5.72, 23.898], [5.352, 0.131, 20.008], [3.945, 4.46, 22.32], [0.448, 0.464, 23.888], [0.258, 4.372, 18.484], [9.542, 0.555, 20.235], [2.278, 5.584, 19.958], [0.446, 4.462, 22.318], [5.697, 4.428, 24.273], [7.447, 4.462, 22.318], [2.118, 8.357, 20.679], [0.447, 1.938, 22.509], [9.2, 9.673, 24.253], [2.196, 6.87, 24.318], [2.397, 6.124, 17.138], [3.947, 7.184, 22.503], [0.446, 7.183, 22.501], [9.197, 8.299, 22.785], [9.45, 3.301, 20.641], [8.828, 5.695, 20.012], [2.199, 3.052, 22.805], [9.198, 1.612, 24.326], [7.447, 7.183, 22.502], [7.449, 1.938, 22.51], [6.269, 5.662, 19.82], [0.278, 6.966, 19.072], [0.326, 5.15, 20.363], [5.7, 1.613, 24.327], [2.198, 9.675, 24.253], [3.169, 9.145, 18.411], [7.828, 7.12, 17.898], [3.942, 9.709, 22.3], [9.018, 2.636, 16.955], [1.287, 10.337, 15.402], [1.246, 6.024, 14.894], [9.65, 4.648, 15.937], [3.947, 2.643, 14.434], [8.279, 0.2, 13.175], [4.077, 4.448, 12.771], [5.389, 6.291, 16.922], [7.639, 9.392, 18.824], [4.032, 3.739, 10.407], [2.606, 3.742, 15.814], [8.056, 4.336, 13.618], [2.106, 5.25, 10.409], [4.164, 1.329, 18.213], [7.373, 1.972, 19.247], [5.148, 8.496, 15.817]]}, "run_times": ["melt and quench of 2 cells with the learned potential PET-MAD, 64 runs (160 atoms): 2,989 to 5,808 s each on 4 vCPUs (AMD EPYC, Intel Xeon).", "r²SCAN relaxation, 128 runs (160 atoms): 133 to 1,210 s each on 16 vCPUs (AMD EPYC, Intel Xeon).", "HSE06 single point, 4 runs (160 atoms): 426 to 1,100 s each on 16 vCPUs (AMD EPYC, Intel Xeon)."]}